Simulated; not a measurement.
{"formula": "TlCo2S2", "space_group": "I4/mmm", "property": "orbital make-up of the electronic states", "method": {"name": "r²SCAN, with Löwdin's projections of the states", "program": "our DFT code", "known_error": "In our tests on 61 crystals, our DFT code and VASP agreed within 0.05 eV on a centre and 1 point on a share nine times in ten, but another choice of orbitals often changes a share by 10 to 60% of itself, and typically moves a centre by 0.1 eV, or by 0.3 for an early metal's d and 0.7 for a metal's p."}, "notes": ["Our DFT code projects the states on free atoms' orbitals, made orthogonal by Löwdin's method, and our own script averages over energy, so counts and shares are approximate.", "A shell's centre is the mean energy of the middle 80% of its filled states, over all its element's atoms, and its marks are the means around their 10% and 90% points. Its count includes its share of the bonds, so a formally empty shell has one too.", "Energies are from the Fermi level, and states are counted down to −12 eV, or −17 for Tl 6s, Tl 6p and S 3p. A shell may have gaps between its marks, so its centre is a mean and needn't be a level. Weight in a distant band can pull a mark far out, and the centre too.", "Densities of states are of both spins, and are converged to about 5%, except beside narrow peaks and in dips. Those at the Fermi level are averaged over about 0.1 eV, so beside a steep edge they take in its tail.", "The rest of the states lies in shells that aren't named, such as most elements' outer s, or in no orbital, as between the atoms. Most metals' empty p shells aren't projected on, so their neighbours' counts and shares take in part of that weight.", "These states are calculated without spin–orbit coupling, which would split Tl 6p.", "The remaining notes are on the crystal's structure and ground state.", "r²SCAN can give a metal moments that are too large, or that the real one lacks, and can choose the wrong order.", "r²SCAN puts the magnetic metals Cr, Fe and Co too low in energy beside many of their compounds, so this crystal's energy above the hull may be too high."], "caution": "The crystal's structure or ground state is in some doubt; see the notes after the results.", "structure": {"cell": {"a": 3.656, "c": 14.092}, "sites": [["Tl", "2a", 0, 0, 0], ["Co", "4d", 0, 0.5, 0.25], ["S", "4e", 0, 0, 0.3514]], "relaxed_in": "r²SCAN", "starting_structure": "a measured one from the Crystallography Open Database"}, "values": {"filled_shells": {"Tl 6s": {"electrons_per_atom": 1.8, "centre_eV": -5.32, "lower_mark_eV": -7.4, "upper_mark_eV": -3.0}, "Tl 6p": {"electrons_per_atom": 1.0, "centre_eV": null, "lower_mark_eV": null, "upper_mark_eV": -1.0}, "Co 3d": {"electrons_per_atom": 7.6, "centre_eV": -2.59, "lower_mark_eV": -5.0, "upper_mark_eV": -0.6}, "S 3p": {"electrons_per_atom": 4.8, "centre_eV": -4.16, "lower_mark_eV": -6.4, "upper_mark_eV": -0.9}}, "states_at_the_fermi_level_per_eV_per_atom": 0.39, "mean_states_per_eV_per_atom_in_ranges_from_the_fermi_level": {"−1.5 to 0 eV": 0.97, "−0.3 to 0 eV": 0.71, "0 to 0.3 eV": 0.31, "0 to 1.5 eV": 0.53}, "shares_at_the_fermi_level_percent": {"Co 3d": 87, "S 3p": 9, "Tl 6p": 1, "the rest": 4}, "states_at_the_fermi_level_per_eV_per_atom_of_its_element": {"Tl 6s": 0.009, "Tl 6p": 0.015, "Co 3d": 0.84, "S 3p": 0.084}}, "ground_state": {"method": "r²SCAN", "program": "our DFT code", "energy_above_hull_meV_per_atom": 54, "magnetic_order": "antiferromagnetic"}, "notes_on_the_results": {"notes": ["Part of Tl 6p lies far down, among the s bands, which pull its lower mark down to −14.1 eV, and can pull its centre too, which comes out at −5.83 eV, so neither is given as a value.", "Within 1.5 eV of the Fermi level the density of states, per eV and atom and averaged over about 0.1 eV, is highest (1.79) at −1.05 eV. It stays above half of that from −1.43 to −0.78 eV. Within 1.5 eV of the Fermi level it is lowest (0.17) at +0.45 eV.", "The remaining notes are on the crystal's structure and ground state.", "Its cell's c ends 9% longer than in the measured structure from which it began, which is beyond the usual error."]}, "run_times": {"this_property": ["Our DFT code, r²SCAN single point with density of states (10 atoms, 300 k-points, 1,620-point k-mesh for the density of states, spin-polarised): 35 s on 16 vCPUs (AMD EPYC)."]}}